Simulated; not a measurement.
{"formula": "Ba2Zn2SnAs4", "space_group": "C2/m", "property": "electric field gradients and quadrupole couplings", "method": {"name": "r²SCAN+rVV10", "program": "dft", "known_error": "In our tests on 74 crystals, 83 quadrupole couplings of various elements lay typically 10% from the measured ones, and within 25% four times in five, though small ones can be far off."}, "notes": ["The gradients are for atoms at rest. Vzz is the tensor's principal value of largest size. A coupling is the size of eQVzz/h, for the isotope's tabulated quadrupole moment Q (Stone, IAEA, INDC(NDS)-0833, 2021). A site's number counts its element's sites in the structure's order.", "Spin–orbit coupling is left out, which can move the gradients at and beside Sn. In our tests it moved some heavy elements' by next to nothing, and Bi's in Bi₂Se₃ by over half."], "caution": "Some of these results are doubtful; see the notes after them.", "values": {"sites": {"Ba": {"Vzz_1e21_V_per_m2": -0.93, "asymmetry": 0.4, "isotope": "137Ba", "quadrupole_coupling_size_MHz": 5.31, "highest_NQR_line_MHz": 2.72}, "Zn": {"Vzz_1e21_V_per_m2": 4.07, "asymmetry": 0.63, "isotope": "67Zn", "quadrupole_coupling_size_MHz": 12.0, "highest_NQR_line_MHz": 3.38}, "Sn": {"Vzz_1e21_V_per_m2": 6.88, "asymmetry": 0.16}, "As1": {"Vzz_1e21_V_per_m2": -8.55, "asymmetry": 0.38, "Vzz_axis": "at 62° to its shortest bond (to Zn)", "isotope": "75As", "quadrupole_coupling_size_MHz": 64.3, "highest_NQR_line_MHz": 32.9}, "As2": {"Vzz_1e21_V_per_m2": 22.9, "asymmetry": 0.33, "Vzz_axis": "along c (towards a neighbouring As)", "isotope": "75As", "quadrupole_coupling_size_MHz": 172, "highest_NQR_line_MHz": 87.7}}}, "structure": {"cell": {"a": 16.375, "b": 4.425, "c": 6.792, "beta": 112.01}, "sites": [["Ba", "4i", 0.145, 0, 0.5822], ["Zn", "4i", 0.3356, 0, 0.0285], ["Sn", "2a", 0, 0, 0], ["As", "4i", 0.1999, 0, 0.1624], ["As", "4i", 0.4937, 0, 0.3001]], "relaxed_in": "r²SCAN+rVV10", "starting_structure": "a calculated one from the Alexandria database"}, "ground_state": {"method": "r²SCAN+rVV10", "program": "dft", "energy_above_hull_meV_per_atom": 78, "magnetic_order": "none"}, "notes_on_the_results": {"notes": ["By Löwdin's projections, As1's p orbital along the axis of Vzz holds 1.47 electrons, and the two across it 1.38 each on average; As2's p orbital along the axis of Vzz holds 1.00 electrons, and the two across it 1.37 each on average. These counts move charge from anions to cations, so they compare only between sites with like neighbours, and to about 0.03 electron. In our tests such counts followed large changes of a gradient, but not always those of about 10%.", "At Ba, Zn and Sn, a coarser mesh of k-points may change the gradient by up to a quarter, or by 0.04 × 10²¹ V/m² where it is small.", "The remaining notes are on the crystal's structure and ground state.", "The ground state's bands, in r²SCAN+rVV10, touch or overlap only slightly, and that functional can close a real gap."]}, "run_times": {"this_property": ["r²SCAN+rVV10 single point with electric field gradients, 2 runs (9 atoms): 22 s (972 k-points) and 46 s (1,920 k-points) on 16 vCPUs (AMD EPYC).", "r²SCAN+rVV10 single point (9 atoms, 432 k-points): 21 s on 16 vCPUs (AMD EPYC).", "Together these used 24 vCPU-minutes."]}}